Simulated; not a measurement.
{"formula": "SrSeO4", "space_group": "P2_1/c", "property": "an insulator's gap by self-consistent GW, the same whatever the starting functional", "method": {"name": "QSGW, starting from the crystal as relaxed in r²SCAN", "program": "VASP 6.6.1; our DFT code", "as_run": ["QSGW, by VASP on top of our DFT code's G₀W₀, on the structure that r²SCAN relaxed in our DFT code, without spin–orbit coupling or phonons. Starting from HSE06, the levels and orbitals are iterated in both G and the screening."], "by_quantity": ["band gap, least direct gap: QSGW"], "in_general": "Quasiparticle self-consistent GW iterates the levels and orbitals until they reproduce themselves, so it doesn't depend on the starting functional. Its screening lacks the attraction between electrons and holes and is too weak, so its gaps were 0.55 eV wider than measured ones on average over 154 crystals (Großmann and colleagues, 2025). Spin–orbit coupling and phonons, which both narrow gaps, are left out. Our DFT code calculates the first step and VASP the further cycles. Our own scripts extrapolate the first step in plane waves and k-points, add the cycles' change, corrected for their coarse mesh, and interpolate onto denser bands."}, "notes": ["QSGW, by VASP on top of our DFT code's G₀W₀, on the structure that r²SCAN relaxed in our DFT code, without spin–orbit coupling or phonons. Starting from HSE06, the levels and orbitals are iterated in both G and the screening."], "values": {"band_gap_by_QSGW_in_eV": 8.75, "least_direct_gap_by_QSGW_in_eV": 8.78}, "structure": {"cell": {"a": 6.871, "b": 7.355, "c": 8.665, "beta": 127.03}, "sites": [["Sr", "4e", 0.1787, 0.1567, 0.2795], ["Se", "4e", 0.3085, 0.665, 0.1935], ["O", "4e", 0.1165, 0.6621, 0.6148], ["O", "4e", 0.1913, 0.5047, 0.2469], ["O", "4e", 0.3287, 0.6099, 0.0194], ["O", "4e", 0.4108, 0.2152, 0.1241]], "relaxed_in": "r²SCAN", "starting_structure": "a measured one from the Crystallography Open Database"}, "notes_on_the_results": {"notes": ["Band gap by QSGW: 8.75 eV, indirect, from the zone-boundary point k = (0.5, 0, 0) to Γ. The least direct gap is 8.78 eV, at Γ. Other k-points, in another valley or along a flat band, lie so near an edge in energy that whether the gap is direct is too close to tell. Taken at face value, the valence band is 0.03 eV lower at Γ than at the zone-boundary point k = (0.5, 0, 0). Here k is in the reciprocal axes of the conventional cell.", "Between the two edge states HSE06 gives a gap of 5.97 eV, one step of GW from it gives 7.83 and QSGW gives 8.75."], "on_the_method": {"caveats": ["The numerical error is about ±0.16 eV, its largest part from the cycles' k-mesh."], "uncertainty_of_the_calculation": {"band gap": "0.16 eV"}}}, "run_times": {"this_calculation": ["Our DFT code, G₀W₀@HSE06 quasiparticle energies with their ground state (24 atoms, 2×2×2 k-mesh, 894 bands, 100 eV screening cutoff): 69 s on 16 vCPUs (Intel Xeon).", "Our DFT code, G₀W₀@HSE06 quasiparticle energies with their ground state (24 atoms, 20 k-points, 894 bands, 100 eV screening cutoff): 35 s on 60 vCPUs (AMD EPYC).", "Our DFT code, G₀W₀@r²SCAN quasiparticle energies with their ground state, 3 runs (24 atoms, 2 k-points): from 14 s (894 bands, 100 eV screening cutoff) to 67 s (1,782 bands, 165 eV screening cutoff) on 4 vCPUs (AMD EPYC), summing to 1.8 min.", "Our DFT code, G₀W₀@r²SCAN quasiparticle energies with their ground state (24 atoms, 2 k-points, 3,428 bands, 260 eV screening cutoff): 1.9 min on 16 vCPUs (Intel Xeon).", "Our DFT code, r²SCAN single point with band energies (24 atoms, 36 k-points, bands at 5 k-points): 12 s on 4 vCPUs (AMD EPYC)."]}}